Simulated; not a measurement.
{"what": "The least recoil energy that knocks Cl off a surface, as in sputtering and in the ion step of plasma atomic layer etching", "surface": "bare Al(100), then modified (added Cl: 8 in the cell, or 6.3 per nm²)", "kick": "It's given to the Cl atom, along the outward normal.", "series": "Other records change the material, its ending, the modifier, its coverage, the kicked atoms or the angle.", "method": "Born–Oppenheimer molecular dynamics in plane-wave PAW DFT, with r²SCAN in VASP, a cutoff of 400 eV and no dipole correction. It has a shifted 2×2 mesh, Gaussian smearing of 0.2 eV, whose free energy it follows, and the PAW files Al and Cl.", "search": "The kicked atoms are given one common velocity, and the rest start still, at 0 K. Velocity Verlet moves them on VASP's forces, with no thermostat and a time step that keeps each move under about 0.1 Å. As bonds stretch, the electrons are solved again from spin-polarised starts, and a lower state is taken. A trial near the threshold then goes back to about where that state became the lower. The energy that it still gains is added to the outward motion of the kicked atoms and their ligands. A trial ends once the leading atom has turned back, or has come clear, with whatever it carries, by 2.5 Å more than the covalent radii's sum and at least 4 Å, or by 0.8 Å less once it's over the whole slab and pulled by under 0.2 eV/Å. One that does neither in 1.6 ps or 700 steps, or that nears the slab's next image, counts as not leaving. One that is clear counts as leaving if it has energy to spare. That is its kinetic energy along the normal, less the binding that remains and the numerical drift of the total energy, of which a hot molecule, or one with atoms that weren't kicked, is charged only its rise's share. The binding comes from the slab and the fragment calculated apart, each neutral and as it stands. Kicks are tried until one that takes it off and one that doesn't lie within 6%. That assumes that a stronger kick never does less, which can fail where the atom runs into others or can take them with it. Where that seemed likely, a weaker kick was tried too.", "limits": "This is one site and one direction, and counts only the first flight. What leaves is taken to be neutral, and the electrons stay in their lowest state that was found. Their total spin is free to change, which a real flight may be too quick for, and would then cost more. There are no vibrations, which would spread the threshold, and no spin–orbit coupling, which would lower it for a heavy open-shell atom. It isn't the ion energy at which sputtering begins, since an ion passes on only part of its energy, and that has to be turned outwards.", "check_against_measurements": "Three thresholds in r²SCAN were checked against electron-beam damage. A threshold's largest part is the energy to free an atom, which was checked by 24 elements' cohesive energies, without zero-point or spin–orbit terms. In r²SCAN those are a mean of 0.36 eV (6%) off, and the differences between elements 0.51 eV (25%), of which 94% have the right sign. The three thresholds meet the marks that were set beforehand, but those differences miss theirs, of 20%, so a comparison between elemental solids is rough. Its bonds to other elements weren't checked.", "slab": "Al₈₀Cl₈, over 127 Å². The slab was cut from the bulk crystal, with 5 atomic layers. The lowest 2 are held at the bulk's places. The modified layer is the lowest, in r²SCAN+rVV10 in our DFT code, of those that learned potentials proposed after 14,963 trial structures. A plasma leaves a layer that is less ordered, and often thicker. Its lattice is r²SCAN+rVV10's, from our DFT code. Its free atoms were relaxed in r²SCAN in VASP, to a largest force of 0.04 eV/Å.", "threshold_in_r²SCAN": {"eV": 6.58, "between_eV": [6.266, 6.611], "found": "where the spare energy vanishes, by interpolation", "the_Cl_leaves_just_above_it_as": "Cl", "ratio_to_the_frozen_removal_energy": 1.31}, "the_kicked_atoms": {"about": "In r²SCAN, before the kick. Bonds are judged by distance, up to 1.25 times the covalent radii's sum, but none is counted between a compound's cations, and only one for an H on a non-metal. Bader's charges scatter by about 0.1 e between like atoms.", "kicked_mass_Da": 35.5, "depth_of_the_Cl_under_the_highest_atom_Å": 0.0, "bonds_to_the_rest_Å": {"Cl–Al": [2.08]}, "Bader_charges_e": {"the_kicked_Cl": -0.78, "mean_of_the_atoms_that_hold_it": {"Al": 2.37}}}, "frozen_removal_energy": {"about": "The energy to take the kicked atoms far away with every atom frozen, theirs and the slab's, as single points on the r²SCAN structure. The slab and the free atoms are each neutral, and each the lowest that a few starting spins led to. The other methods start from r²SCAN's electronic states, and only rVV10 has long-range dispersion. Nothing relaxes, so it's more than a desorption energy.", "eV": {"r²SCAN": 5.01, "r²SCAN+rVV10": 5.07, "PBEsol": 5.13, "RPBE": 4.71}, "the_methods": "agree that it costs energy", "spread_eV": 0.42, "spread_%_of_r²SCAN's": 8.4, "moments_in_r²SCAN_μB": {"free Cl": 1, "the slab that is left": 0.81}, "note": "The slab that is left has 0.8 μB in PBEsol and 0.8 μB in RPBE."}, "trials_in_r²SCAN": [{"kick_eV": 4.4, "outcome": "the Cl turned back", "after_fs": 289, "steps_calculated": 82, "highest_rise_Å": 2.01, "drift_of_the_total_energy_%_of_the_kick": -0.4}, {"kick_eV": 5.2, "outcome": "Cl₃Al comes clear, but would fall back", "after_fs": 439, "steps_calculated": 131, "highest_rise_Å": 3.31, "kinetic_energy_along_the_normal_eV": 0.07, "binding_that_remains_eV": 0.1, "spare_eV": -0.04, "drift_of_the_total_energy_%_of_the_kick": 0.7}, {"kick_eV": 5.486, "outcome": "Cl₃Al comes clear, but would fall back", "after_fs": 366, "steps_calculated": 114, "highest_rise_Å": 3.33, "binding_that_remains_eV": 0.09, "spare_eV": -0.04, "drift_of_the_total_energy_%_of_the_kick": 3.3}, {"kick_eV": 5.788, "outcome": "Cl₃Al comes clear, but would fall back", "after_fs": 397, "steps_calculated": 130, "highest_rise_Å": 3.15, "kinetic_energy_along_the_normal_eV": 0.07, "binding_that_remains_eV": 0.14, "drift_of_the_total_energy_%_of_the_kick": 2.6}, {"kick_eV": 6.106, "outcome": "Cl₃Al comes clear, but would fall back", "after_fs": 384, "steps_calculated": 119, "highest_rise_Å": 2.85, "kinetic_energy_along_the_normal_eV": 0.04, "binding_that_remains_eV": 0.09, "spare_eV": -0.09, "gained_by_changes_of_spin_state_eV": 0.04, "drift_of_the_total_energy_%_of_the_kick": 2.6}, {"kick_eV": 6.266, "outcome": "Cl comes clear, but would fall back", "after_fs": 168, "steps_calculated": 55, "highest_rise_Å": 3.46, "kinetic_energy_along_the_normal_eV": 0.01, "binding_that_remains_eV": 0.73, "spare_eV": -0.76, "gained_by_changes_of_spin_state_eV": 0.03, "drift_of_the_total_energy_%_of_the_kick": 0.7}, {"kick_eV": 6.611, "outcome": "Cl leaves", "after_fs": 115, "steps_calculated": 43, "highest_rise_Å": 3.61, "kinetic_energy_along_the_normal_eV": 0.59, "binding_that_remains_eV": 0.5, "spare_eV": 0.08, "gained_by_changes_of_spin_state_eV": 0.02, "drift_of_the_total_energy_%_of_the_kick": 0.1}, {"kick_eV": 7.32, "outcome": "Cl leaves", "after_fs": 85, "steps_calculated": 40, "highest_rise_Å": 3.5, "kinetic_energy_along_the_normal_eV": 1.67, "binding_that_remains_eV": 0.5, "spare_eV": 1.15, "gained_by_changes_of_spin_state_eV": 0.03, "drift_of_the_total_energy_%_of_the_kick": 0.4}], "the_slowest_flight_that_left": {"about": "In r²SCAN, after the kick of 6.611 eV. The rise, the kinetic energy and the pull are along the normal, for the centre of mass of the kicked atoms with any ligands that hung on them, less any that have broken away. Their moment is that within the PAW spheres, which hold only part of it.", "columns": ["fs", "rise_Å", "kinetic_energy_eV", "the_cell's_potential_energy_eV", "pull_back_eV_per_Å", "moment_μB"], "rows": [[9.02, 0.52, 5.59, 0.96, 3.07, 0.0], [19.43, 1.06, 4.06, 2.25, 2.74, 0.0], [31.77, 1.58, 2.75, 3.29, 2.24, 0.0], [44.07, 2.02, 1.87, 4.02, 1.78, 0.0], [61.98, 2.52, 1.19, 4.7, 1.02, 0.3], [83.6, 3.02, 0.79, 5.05, 0.56, 0.38], [110.87, 3.54, 0.6, 5.04, 0.22, 0.44]], "hardest_pull_eV_per_Å": 3.07, "at_a_rise_of_Å": 0.52, "as_Cl_comes_clear": {"angle_from_the_normal_deg": 27, "kinetic_energy_of_its_sideways_motion_eV": 0.15, "kinetic_energy_of_the_slab_eV": 0.84, "largest_move_of_an_atom_of_the_slab_Å": 0.86}}, "least_energy_of_a_particle_that_could_give_the_kick": {"about": "By the kinematics of one elastic head-on collision, from the r²SCAN threshold. They hold only for one direct hit from behind the atom, as by an electron that has crossed a thin foil, and aren't thresholds for a plasma's ions.", "an_ion_eV": {"He": 18.0, "Ne": 7.11, "Ar": 6.6, "Kr": 7.87, "Xe": 9.82}, "an_electron_keV": 97.0}, "tests_of_the_method": {"The frozen removal energy in r²SCAN on a Γ-centred 3×3 mesh": {"eV": 5.01, "difference_eV": 0.0, "difference_%": -0.1}}, "structure": {"about": "In Å, with atoms counted from 0.", "cell": [[11.281, 0.0, 0.0], [0.0, 11.281, 0.0], [0.0, 0.0, 27.2]], "symbols": ["Al", "Al", "Al", "Al", "Al", "Al", "Al", "Al", "Al", "Al", "Al", "Al", "Al", "Al", "Al", "Al", "Al", "Al", "Al", "Al", "Al", "Al", "Al", "Al", "Al", "Al", "Al", "Al", "Al", "Al", "Al", "Al", "Al", "Al", "Al", "Al", "Al", "Al", "Al", "Al", "Al", "Al", "Al", "Al", "Al", "Al", "Al", "Al", "Al", "Al", "Al", "Al", "Al", "Al", "Al", "Al", "Al", "Al", "Al", "Al", "Al", "Al", "Al", "Al", "Al", "Al", "Al", "Al", "Al", "Al", "Cl", "Cl", "Al", "Al", "Al", "Al", "Al", "Cl", "Cl", "Cl", "Al", "Al", "Al", "Al", "Cl", "Al", "Cl", "Cl"], "positions": [[1.41, 1.41, 2.0], [1.41, 4.23, 2.0], [1.41, 7.051, 2.0], [1.41, 9.871, 2.0], [4.23, 1.41, 2.0], [4.23, 4.23, 2.0], [4.23, 7.051, 2.0], [4.23, 9.871, 2.0], [7.051, 1.41, 2.0], [7.051, 4.23, 2.0], [7.051, 7.051, 2.0], [7.051, 9.871, 2.0], [9.871, 1.41, 2.0], [9.871, 4.23, 2.0], [9.871, 7.051, 2.0], [9.871, 9.871, 2.0], [2.82, 2.82, 3.994], [2.82, 5.64, 3.994], [2.82, 8.461, 3.994], [2.82, 0.0, 3.994], [5.64, 2.82, 3.994], [5.64, 5.64, 3.994], [5.64, 8.461, 3.994], [5.64, 0.0, 3.994], [8.461, 2.82, 3.994], [8.461, 5.64, 3.994], [8.461, 8.461, 3.994], [8.461, 0.0, 3.994], [0.0, 2.82, 3.994], [0.0, 5.64, 3.994], [0.0, 8.461, 3.994], [0.0, 0.0, 3.994], [4.22, 4.233, 6.102], [4.223, 7.05, 6.069], [4.216, 9.867, 6.07], [4.232, 1.41, 6.06], [7.033, 4.227, 6.109], [7.051, 7.031, 6.066], [7.045, 9.86, 6.093], [7.02, 1.403, 6.095], [9.866, 4.233, 6.033], [9.878, 7.047, 6.083], [9.897, 9.873, 6.076], [9.859, 1.408, 6.048], [1.43, 4.221, 6.096], [1.405, 7.03, 6.105], [1.422, 9.856, 6.083], [1.427, 1.384, 6.071], [5.624, 5.641, 8.172], [5.606, 8.45, 8.126], [5.63, 0.015, 8.096], [5.593, 2.843, 8.192], [8.496, 5.602, 8.046], [8.496, 8.504, 8.076], [8.461, 0.012, 8.146], [8.449, 2.798, 8.108], [-0.018, 5.636, 8.144], [0.044, 8.432, 8.172], [0.01, 0.006, 8.106], [-0.041, 2.777, 8.037], [2.804, 5.606, 8.196], [2.82, 8.427, 8.166], [2.835, 0.0, 8.071], [2.837, 2.787, 8.165], [7.269, 7.109, 9.955], [1.436, 9.947, 10.099], [1.428, 1.403, 10.14], [6.079, 6.895, 12.19], [4.195, 9.711, 10.209], [4.218, 1.199, 10.154], [4.089, 7.86, 12.047], [5.694, 4.656, 12.183], [6.99, 4.238, 10.183], [9.983, 7.021, 10.137], [9.749, 4.234, 10.122], [0.372, 5.468, 13.429], [1.258, 4.124, 10.029], [2.068, 4.781, 12.124], [1.236, 5.993, 15.243], [-0.301, 7.292, 12.401], [6.973, 9.895, 10.128], [8.472, 0.004, 11.823], [9.918, 9.85, 10.111], [6.987, 1.482, 10.166], [7.024, 7.397, 13.991], [9.935, 1.468, 10.149], [8.498, 0.034, 13.918], [-1.144, 4.011, 13.396]], "held_atoms": [0, 1, 2, 3, 4, 5, 6, 7, 8, 9, 10, 11, 12, 13, 14, 15, 16, 17, 18, 19, 20, 21, 22, 23, 24, 25, 26, 27, 28, 29, 30, 31], "kicked_atoms": [78], "direction_of_the_kick": [0, 0, 1], "moves_of_over_0.2_Å_by_the_end_of_the_trial_at_6.611_eV": {"Al 75": [0.13, 0.14, 0.83], "Al 76": [0.07, 0.15, 0.51], "Cl 77": [-0.02, 0.03, 0.44], "Cl 78": [-0.72, -0.45, 3.61], "Cl 79": [0.25, 0.08, 0.76], "Cl 87": [0.19, 0.06, 0.62]}}, "run_times": ["r²SCAN relaxation in VASP (88 atoms): 1,359 s on 32 vCPUs (AMD EPYC).", "single point in VASP (r²SCAN), 11 runs (84 to 88 atoms): 324 to 1,668 s each on 32 vCPUs (AMD EPYC, Intel Xeon).", "single points of a free atom or molecule in VASP, in several spin states (r²SCAN), 5 runs (1 to 4 atoms): 26 to 122 s each on 16 vCPUs (AMD EPYC, Intel Xeon).", "a leg of a r²SCAN trajectory in VASP, 16 runs (88 atoms): 1,132 to 10,055 s each on 32 vCPUs (AMD EPYC, Intel Xeon).", "single points in VASP (r²SCAN, r²SCAN+rVV10, PBEsol, RPBE), 2 runs (87 to 88 atoms): 439 to 914 s each on 32 vCPUs (AMD EPYC).", "single points of a free atom or molecule in VASP, in several spin states (r²SCAN, r²SCAN+rVV10, PBEsol, RPBE) (1 atoms): 41 s on 16 vCPUs (AMD EPYC).", "r²SCAN single point in VASP, with Bader's charges by critic2 (88 atoms): 414 s on 32 vCPUs (Intel Xeon)."]}